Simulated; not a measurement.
{"formula": "RbBeAmF6", "space_group": "P2_1/m", "property": "refractive index and optical absorption", "method": {"name": "r²SCAN by independent particles, moved to HSE06's gap, without excitons, local fields, phonons or spin–orbit coupling", "program": "dft", "known_error": "We have no test on magnets, and in our tests on 54 other crystals with direct gaps over 1.2 eV, it missed the refractive index measured below the gap by 3% on average."}, "notes": ["Spin–orbit coupling, which is left out, splits a partly filled f shell, and may change the gap and this spectrum markedly.", "The onsets share the error of HSE06's gap. We have no test on such magnets, and in our tests on four magnetic dioxides of actinides HSE06 missed the measured gap by 0.3 eV on average.", "Coordinates of k are in the reciprocal axes of the conventional cell.", "The remaining notes are on the crystal's structure and ground state.", "Nearly all the compounds of Am from which the hull is built are copies of like elements' compounds, so a missing competing phase is likelier than usual.", "A partly filled 5f shell has several states in r²SCAN, and a calculation can end in one that is up to 0.1 eV per atom above the lowest, with another gap and another ranking of the magnetic orders. In our tests against measurement, r²SCAN bound trivalent americium too weakly, by about 0.8 eV for each Am atom, and tetravalent by 0.4. So it can make americium divalent where it really isn't.", "The ground state's moments on americium are the spins alone, without the orbital moments that spin–orbit coupling brings. In trivalent americium, the usual kind, the orbital moment cancels the spin, so americium may really have no moment.", "r²SCAN puts the filled 5f levels of americium too high and the empty ones too low, so the real gap may be much wider than r²SCAN's, as it was by 1.5 to 2 eV in our tests of three dioxides.", "With spin–orbit coupling a gap in r²SCAN is usually too narrow, so it needn't be nearer the real one than the gap without.", "r²SCAN can choose the wrong magnetic order, or give one to a crystal that really has none."], "caution": "Some of these results are doubtful; see the notes after them.", "values": {"refractive_index_at_long_wavelengths": 1.47, "electronic_permittivity": 2.17, "refractive_index_at_589_nm": 1.48, "refractive_index_at_589_nm_by_polarisation": {"at 45° from a": 1.48, "at 23° from c": 1.48, "along b": 1.49}, "birefringence_at_long_wavelengths": 0.011, "birefringence_at_589_nm": 0.011, "abbe_number": 100, "onset_of_direct_absorption_at_1_per_μm_eV": 7.14, "onset_above_band_gap_eV": 3.31, "onset_of_direct_absorption_at_10_per_μm_eV": 7.63, "direct_absorption_at_589_nm_per_μm": 0, "efficiency_of_an_ideal_solar_cell_0.5_μm_thick_by_direct_absorption_percent": 0.0}, "structure": {"cell": {"a": 6.509, "b": 6.037, "c": 7.337, "beta": 112.93}, "sites": [["Rb", "2e", 0.0799, 0.25, 0.2186], ["Be", "2e", 0.7683, 0.25, 0.5339], ["Am", "2e", 0.3891, 0.25, 0.8174], ["F", "2e", 0.5596, 0.25, 0.5837], ["F", "2e", 0.9818, 0.25, 0.7279], ["F", "4f", 0.2306, 0.543, 0.591], ["F", "4f", 0.3147, 0.5029, 0.0306]], "relaxed_in": "r²SCAN", "starting_structure": "a guess, made by putting other elements into another crystal's structure, with its cell estimated from like compounds, by learned potentials and a fit to DFT's volumes"}, "ground_state": {"method": "r²SCAN", "program": "dft", "energy_above_hull_meV_per_atom": 0, "magnetic_order": "antiferromagnetic"}, "notes_on_the_results": {"notes": ["Every transition is moved up by 2.92 eV, which makes the least direct gap 3.82 eV, as in HSE06. That is also its band gap.", "The transition across r²SCAN's least direct gap, at the zone-boundary point k = (0.5, 0.5, 0), is forbidden or nearly so: its Kane energy 2|p|²/m is under 0.01 eV. No transition at that point up to 3.0 eV higher has a mean Kane energy of 1 eV.", "Direct absorption that is under 1 per μm, but can still matter in a thick piece, begins at the least direct gap of 3.82 eV.", "Some polarisation reaches 1 per μm at 4.43 eV, and each has done so by 7.15 eV. But they don't all reach it at once until 7.48 eV.", "Up to 11 eV, the mean ε₂, smoothed by 0.1 eV, has 5 peaks, of which the lowest in energy and the most prominent are 0.34 at 7.7 eV, 0.63 at 8.3 eV, 0.44 at 8.9 eV and 0.77 at 10.5 eV.", "The shift exceeds the gap that it corrects, so the strength of the absorption near the edge is uncertain. Where that absorption is strong, the index is uncertain too, even at long wavelengths. In a magnet one shift for all transitions is crude, and those within an ion's own shell, which colour many such crystals, are missing. With Am, spin–orbit coupling could lower the edge by anything from almost nothing to about 1.2 eV, and no value from this spectrum is corrected for that. If p, d or f levels of Am form a band edge, spin–orbit coupling mixes them, which can brighten a weak or forbidden transition, though not one that parity forbids, and can shrink the spread between polarisations. r²SCAN misplaces the f levels of Am, so the transitions from or to them are unreliable."]}, "run_times": {"this_property": ["HSE06 single point with band energies, 2 runs (18 atoms, 30 k-points, bands at 7 k-points, spin-polarised): 6.1 to 7.0 min each on 16 vCPUs (Intel Xeon).", "PBEsol+U single point, 2 runs (18 atoms, 12 k-points, spin-polarised): 22 to 28 s each on 4 vCPUs (Intel Xeon).", "PBEsol+U search for the lowest filling of the orbitals (18 atoms, 12 k-points, spin-polarised, light settings): 2.0 min on 4 vCPUs (Intel Xeon).", "r²SCAN single point with independent-particle optics, 2 runs (18 atoms, 150 k-points, spin-polarised): 1.9 min (1 k-point for the optics, 48 empty bands) and 11 min (81 empty bands, k·p interpolation between the k-points) on 16 vCPUs (Intel Xeon).", "Together these used 7.0 vCPU-hours."]}}